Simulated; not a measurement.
{"formula": "Mn2TiSn", "space_group": "Fm-3m", "property": "Bader charges", "method": {"name": "r²SCAN, with Bader's analysis of the density", "program": "our DFT code", "known_error": "In our tests on over 100 crystals, our DFT code's and VASP's mean charges of an element differed by 0.01 e in the median, and by about 0.3 e at most, in perchlorates, where our DFT code's match a calculation with all the electrons."}, "notes": ["A Bader charge is not an oxidation state: in a salt it's usually smaller, and in an alloy it also counts how the atoms share the space.", "Our own script averages the atoms' charges, and gives any maximum of the density on a bond between two like atoms of a non-metal or metalloid to those atoms.", "Electrons between the atoms, as in an electride, count as an atom's unless the density has a maximum there.", "The values leave out spin–orbit coupling.", "The remaining notes are on the crystal's structure and ground state.", "r²SCAN can give a metal moments that are too large, or that the real one lacks, and can choose the wrong order.", "r²SCAN's large moments on Mn made several metals' volumes over 5% too large in our tests."], "values": {"mean_charges_e": {"Mn": -0.07, "Ti": 0.92, "Sn": -0.78}, "mean_basin_volumes_Å3": {"Mn": 15.0, "Ti": 12.3, "Sn": 22.6}}, "structure": {"cell": {"a": 6.38}, "sites": [["Mn", "8c", 0.25, 0.25, 0.25], ["Ti", "4a", 0, 0, 0], ["Sn", "4b", 0.5, 0.5, 0.5]], "relaxed_in": "r²SCAN", "starting_structure": "a calculated one from the Alexandria database"}, "ground_state": {"method": "r²SCAN", "program": "our DFT code", "energy_above_hull_meV_per_atom": 0, "magnetic_order": "ferrimagnetic"}, "run_times": {"this_property": ["Our DFT code, r²SCAN single point with Bader charges (4 atoms, 15×15×15 k-mesh, spin-polarised): 36 s on 4 vCPUs (AMD EPYC)."]}}